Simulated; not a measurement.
{"formula": "CdSiSb2", "space_group": "I-42d", "property": "point defect", "of": {"defect": "Li on Cd's site"}, "method": {"name": "r²SCAN+rVV10 supercell at one k-point, searched from several starting structures in PBEsol, corrected for its size, and set against HSE06's band edges", "program": "VASP 6.6.1, with our DFT code for the band edges and the permittivity, and pydefect 0.10.1 for the correction", "known_error": "Twenty-four acceptors' levels were 0.26 eV from measured ones on average, and mostly too deep; formation energies were 0.5 eV off for Schottky and Frenkel pairs, nearly all in halides, and a like calculation of neutral oxygen vacancies was 0.8 eV off."}, "notes": ["Charges from +1 to −1 were calculated, in a supercell of 48 atoms whose images lie 11.6 Å apart. There, at one mean-value k-point, away from Γ, VASP relaxed eight defect structures with PBEsol, and then, with r²SCAN+rVV10, the best at each charge that the defect held. A relaxation stops, often at its first step in the second functional, once it is predicted to gain under 4 meV more in the first or 8 meV in the second, and that gain is counted. One that runs out of steps may have up to 50 meV left. The size correction (after Kumagai and Oba) uses a static permittivity of 16.0.", "Only the nearest neighbours are listed, so longer bonds may be left out.", "The remaining notes are on the crystal's structure and ground state.", "Without spin–orbit coupling, a narrow gap in r²SCAN+rVV10 of a compound of Sb, Te, Hg or Tl can be too wide as well as too narrow.", "With spin–orbit coupling a gap in r²SCAN+rVV10 is usually too narrow, so it needn't be nearer the real one than the gap without."], "caution": "Some of these results are doubtful; see the notes after them.", "structure": {"cell": {"a": 6.318, "c": 11.984}, "sites": [["Cd", "4a", 0, 0, 0], ["Si", "4b", 0, 0, 0.5], ["Sb", "8d", 0.2788, 0.25, 0.125]], "relaxed_in": "r²SCAN+rVV10", "starting_structure": "a calculated one from the Alexandria database"}, "values": {"host_band_gap_eV": 0.94, "stable_charges": [0, -1], "transition_levels": [{"charges": "0/-1", "above_valence_band_eV": 0.01, "below_conduction_band_eV": 0.93, "kind": "shallow acceptor"}], "formation_energy_with_fermi_level_at_valence_band_top_eV": {"0": 0.84, "-1": 0.85}, "formation_energy_with_fermi_level_in_mid_gap_eV": 0.39, "growth_for_these_energies": {"favours_the_defect": "most", "chemical_potentials_from_elements_at_0_K_eV": {"Li": -1.2, "Cd": -0.16}, "in_equilibrium_with": ["the phases into which the crystal would decompose, in its place", "elemental Sb", "solid CdSb from the Materials Project", "solid LiCdSb from OQMD"]}}, "ground_state": {"method": "r²SCAN+rVV10", "program": "our DFT code", "energy_above_hull_meV_per_atom": 79, "magnetic_order": "none"}, "notes_on_the_results": {"notes": ["Aligned by the mean electrostatic potential, HSE06's valence-band top lies 0.16 eV below r²SCAN+rVV10's, and its conduction-band bottom 0.14 eV above r²SCAN+rVV10's, whose gap is 0.64 eV with the supercell's settings. These values leave out spin–orbit coupling, which narrows the ground state's gap by 0.14 eV. Unless it is said below, a deep level stays put while those edges move, so its depth changes by that edge's shift.", "The level (0/−1) is shallow: no deeper state of its hole was found by a search that began in PBEsol, and a hydrogen-like model with a calculated band mass of 0.24 free-electron masses binds it by roughly 0.013 eV.", "At a charge of −1, it has 4 Sb at 2.67 Å, where Cd had 4 Sb at 2.80 Å.", "These energies put the crystal 79 meV per atom above its competing phases of other formulas, so it is taken as level with them, which narrows the chemical potentials' range or fixes them.", "With the Fermi level less than 0.08 eV below the conduction-band bottom its energy is below zero, so it would form until it had pushed the Fermi level back. No growth is in equilibrium with so unstable a crystal. Its own atoms' chemical potentials are on average 0.08 eV higher than those that are used, and one element's may be many times that, which would shift the formation energies, but not the levels."]}, "run_times": {"this_property": ["Our DFT code, r²SCAN single point, 2 runs (8 atoms): 6 s (36 k-points) and 9 s (200 k-points) on 4 vCPUs (AMD EPYC).", "Our DFT code, r²SCAN single point with band energies, 2 runs (8 atoms, 5×5×5 k-mesh): 9 s (bands at 3 k-points) and 19 s (bands at 61 k-points) on 4 vCPUs (AMD EPYC).", "Our DFT code, HSE06 single point with band energies (8 atoms, 75 k-points, bands at 2 k-points): 62 s on 16 vCPUs (AMD EPYC).", "Our DFT code, r²SCAN single point with band energies (8 atoms, 75 k-points, bands at 4 k-points): 15 s on 4 vCPUs (Intel Xeon).", "Our DFT code, r²SCAN DFPT Γ-point phonons, permittivity and Born charges with their ground state (8 atoms, 200 k-points, further k-points of its own for the field's response): 1.9 min on 16 vCPUs (Intel Xeon).", "pydefect, finite-size charge corrections, 7 runs: 2 to 3 s each on 4 vCPUs (AMD EPYC), summing to 16 s.", "Its runs, timed or not, include those on the perfect crystal, and any on an element, but not those behind its hull of competing phases."]}}